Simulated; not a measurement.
{"formula": "Ba2N2I", "space_group": "C2/c", "property": "electric field gradients and quadrupole couplings", "method": {"name": "r²SCAN+rVV10", "program": "dft", "known_error": "In our tests on 74 crystals, none a known magnet or with a U, 83 quadrupole couplings lay typically 10% from the measured ones, but small ones can be far off, and in four salts with nearly degenerate d orbitals Fe's Mössbauer splittings were mostly 1.6 to 3 times too large."}, "notes": ["The gradients are for atoms at rest. Vzz is the tensor's principal value of largest size. A coupling is the size of eQVzz/h, for the isotope's tabulated quadrupole moment Q (Stone, IAEA, INDC(NDS)-0833, 2021).", "Spin–orbit coupling is left out, which can move the gradients at and beside I. In our tests it moved some heavy elements' by next to nothing, and Bi's in Bi₂Se₃ by over half."], "caution": "Some of these results are doubtful; see the notes after them.", "structure": {"cell": {"a": 16.725, "b": 4.44, "c": 7.322, "beta": 100.47}, "sites": [["Ba", "8f", 0.1561, 0.2087, 0.1568], ["N", "8f", 0.2283, 0.3572, 0.5248], ["I", "4e", 0, 0.7154, 0.25]], "relaxed_in": "r²SCAN+rVV10", "starting_structure": "a calculated one from the Alexandria database"}, "values": {"sites": {"Ba": {"Vzz_1e21_V_per_m2": 4.2, "asymmetry": 0.9, "isotope": "137Ba", "quadrupole_coupling_size_MHz": 24.0, "highest_NQR_line_MHz": 13.5}, "N": {"Vzz_1e21_V_per_m2": -4.74, "asymmetry": 0.52, "isotope": "14N", "quadrupole_coupling_size_MHz": 2.34, "highest_NQR_line_MHz": 2.06}, "I": {"Vzz_1e21_V_per_m2": 9.47, "asymmetry": 0.46, "Vzz_axis": "at 44° to its shortest bond (to Ba)", "isotope": "127I", "quadrupole_coupling_size_MHz": 158, "highest_NQR_line_MHz": 45.5}}}, "ground_state": {"method": "r²SCAN+rVV10", "program": "dft", "energy_above_hull_meV_per_atom": 0, "magnetic_order": "antiferromagnetic"}, "notes_on_the_results": {"notes": ["By Löwdin's projections, I's p orbital along the axis of Vzz holds 1.71 electrons, and the two across it 1.79 each on average. These counts move charge from anions to cations, so they compare only between sites with like neighbours, and to about 0.03 electron. In our tests an imbalance of under 0.2 electron followed the gradient poorly.", "At Ba and N, a coarser mesh of k-points may change the gradient by up to a quarter, or by 0.04 × 10²¹ V/m² where it is small.", "The gradients are those of the magnetic state, whose order, uneven filling of the orbitals or slight distortion can give a site a gradient or an asymmetry that the structure's symmetry forbids. Where it makes a site's atoms differ, the largest is given. Vzz runs from −4.16 to +4.20 at Ba. An NQR line leaves out the hyperfine field of that order, which would split it.", "Where the asymmetry is near 1, Vzz's sign and axis say little.", "The remaining notes are on the crystal's structure and ground state.", "Only some starts reach its moments, and DFT often gives such a metal moments that the real one lacks, so this one's may not be real.", "In its magnetic order, a distortion strains the crystal by up to 0.3%, which is averaged out in the structure that is given."]}, "run_times": {"this_property": ["r²SCAN+rVV10 single point with electric field gradients, 2 runs (20 atoms, spin-polarised): 2.5 min (180 k-points) and 4.5 min (392 k-points) on 16 vCPUs (Intel Xeon).", "r²SCAN+rVV10 single point (20 atoms, 192 k-points, spin-polarised): 2.6 min on 16 vCPUs (Intel Xeon).", "Together these used 2.6 vCPU-hours."]}}